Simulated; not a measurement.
{"formula": "Fe2IrCu", "space_group": "P4/mmm", "property": "relaxed structure and formation energy", "method": {"name": "r²SCAN", "program": "dft", "known_error": "On magnetic metals in our tests, it missed measured formation enthalpies by 0.08 eV per atom and volumes by 2% on average. Its competing phases and elements may have used any of our builds. Put on one zero, their energies agreed within 0.13 meV per atom in nine of ten, but about one magnetic run in fifty ended in another state."}, "notes": ["A learned potential took the relaxation's first steps, and DFT finished it. No distortion of lower symmetry was looked for, except any that an order of spins or orbitals brings, so the crystal may be unstable against one.", "The values with spin–orbit coupling rest on a further run, with no atom moved and the spins started along c. All the others leave it out.", "The hull is built from a list of measured and predicted phases of these elements, in the same method. Most of those were relaxed by a learned potential and then loosely by DFT, which in a few left the potential's cell as it was.", "In our tests the cohesive energies of 22 transition metals missed by 0.4 eV per atom on average, and a compound carries its elements' errors in proportion.", "The states at the Fermi level are averaged over about 0.1 eV.", "The formation energy is relative to ferromagnetic bcc Fe, fcc Ir and fcc Cu.", "Our list of phases has no other structure of this formula, so none was compared.", "r²SCAN puts the magnetic metals Cr, Fe and Co too low in energy beside many of their compounds, so one that has been made can seem unstable, most of all where that element is among its competing phases. In our tests, the formation energies of CoSb, Co₂P, Zr₂Co, HfCo₂, FeGe, FeSi and Cr₃Si lay about 0.1 to 0.2 eV per atom above measured ones, but those of Pt's alloys with Cr or Fe (CrPt₃, FePt, FePt₃ and Fe₃Pt) lay about as far below.", "r²SCAN can give a metal moments that are too large, or that the real one lacks, and can choose the wrong order."], "structure": {"cell": {"a": 4.261, "c": 2.835}, "sites": [["Fe", "2e", 0, 0.5, 0.5], ["Ir", "1a", 0, 0, 0], ["Cu", "1c", 0.5, 0.5, 0]], "relaxed_in": "r²SCAN", "before_relaxation": {"source": "a calculated one from the Alexandria database", "space_group": "Pmm2", "cell": {"a": 2.646, "b": 4.233, "c": 4.518}, "sites": [["Fe", "1a", 0, 0, 0], ["Fe", "1b", 0, 0.5, 0.3406], ["Ir", "1c", 0.5, 0, 0.4995], ["Cu", "1d", 0.5, 0.5, 0.8479]]}}, "values": {"formation_energy_eV_per_atom": -0.004, "energy_above_hull_meV_per_atom": 128, "cohesive_energy_eV_per_atom": 5.09, "band_gap_eV": 0.0, "states_at_fermi_level_per_eV_per_atom": 0.59, "unenhanced_sommerfeld_coefficient_mJ_per_K2_per_mol_of_atoms": 1.39, "density_g_per_cm3": 11.85, "volume_Å3_per_atom": 12.87, "magnetic_order": "antiferromagnetic", "kind_of_order_is_decided_in_this_method": true, "net_moment_μB_per_formula_unit": 0.0, "formation_energy_with_spin_orbit_eV_per_atom": -0.003, "band_gap_with_spin_orbit_eV": 0.0, "states_at_fermi_level_with_spin_orbit_per_eV_per_atom": 0.58, "dimensions_of_bonding": 3, "is_polar": false, "nearest_neighbours_Å": {"Fe–Cu": 2.56, "Fe–Ir": 2.56}, "neighbours": {"Fe": "4 Ir at 2.56 Å, 4 Cu at 2.56 Å and 6 Fe (2 at 2.83 and 4 at 3.01 Å)", "Ir": "8 Fe at 2.56 Å, 2 Ir at 2.83 Å and 4 Cu at 3.01 Å", "Cu": "8 Fe at 2.56 Å, 2 Cu at 2.83 Å and 4 Ir at 3.01 Å"}, "lowest_mixture_of_other_formulas": [{"formula": "Fe3Ir", "space_group": "P4/mmm", "share_of_atoms": 0.5, "formation_energy_eV_per_atom": -0.164, "structure_is_by_analogy": true}, {"formula": "FeIr", "space_group": "Pm-3m", "share_of_atoms": 0.25, "formation_energy_eV_per_atom": -0.2, "structure_is_by_analogy": true}, {"formula": "Cu", "share_of_atoms": 0.25}], "energy_above_that_mixture_meV_per_atom": 128}, "notes_on_the_results": {"notes": ["The crystal's relaxation began in space group Pmm2 with 4 atoms in the primitive cell, and ended within 0.03 Å of the higher symmetry of space group P4/mmm."]}, "run_times": {"relaxation_and_ground_state": ["The learned potential PET-OMat, first guess at the structure, which DFT may not use (4 atoms): 7 s on 4 vCPUs (AMD EPYC).", "r²SCAN single point, 17 runs: from 4 s (4 atoms, 200 k-points, spin-polarised) to 35 s (16 atoms, 144 k-points, spin-polarised, light settings) on 4 vCPUs (AMD EPYC), summing to 3.8 min.", "r²SCAN relaxation, 8 runs (spin-polarised): from 6 s (4 atoms, 756 k-points, 4 steps) to 4.1 min (8 atoms, 8×8×8 k-mesh, 12 steps) on 16 vCPUs, summing to 12 min.", "r²SCAN single point with band energies (8 atoms, 1,936 k-points, bands at 354 k-points, spin-polarised): 27 s on 16 vCPUs (AMD EPYC).", "r²SCAN single point with density of states (8 atoms, 245 k-points, 1,960-point k-mesh for the density of states, spin-polarised): 13 s on 16 vCPUs (AMD EPYC).", "r²SCAN+SOC single point with density of states (8 atoms, 245 k-points, 1,960-point k-mesh for the density of states): 48 s on 16 vCPUs (Intel Xeon).", "Together these used 4.0 vCPU-hours."]}}